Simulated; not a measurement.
{"fragment": "Mo(NO)", "formula": "MoNO", "face": "Mo(110)", "about": "Part of a network of reactions for the thermal atomic layer deposition of Mo on itself. The slab was cut from the crystal at rev-vdW-DF2's lattice (a = 3.149 Å), and is 6.7 Å thick, with its lowest 50% of atoms held. In rev-vdW-DF2's tests of this slab with Cl, CO and an adatom, a finer k-mesh than the energies' moved an energy of adsorption by up to 0.03 eV (1.5%), a wider cell (where the site was the same) by 0.02 eV (0.8%), and more held layers by 0.02 eV (0.9%), where the percentages are of those energies' mean size. ", "method": "Plane-wave PAW DFT. rev-vdW-DF2 made the structures and vibrations, from starts that learned potentials proposed, and r²SCAN+rVV10, optB88-vdW and RPBE are single points on those structures. optB88-vdW is close kin to rev-vdW-DF2, so their agreement shows little, and RPBE has no dispersion, so it binds large fragments too weakly. A star marks what is adsorbed. Each fragment is alone in its cell on a clean face, where a film that grows is crowded and rough. Energies are electronic, with no zero-point energy unless they say so. The slab is Mo64, with its lowest 32 atoms held, in a cell of 1.12 nm² by 22.5 Å, with a dipole correction. Its k-mesh is 2×2 shifted for structures and 3×3 for energies, which are extrapolated from a Gaussian smearing of 0.2 eV. Each energy had a search for lower electronic states. rev-vdW-DF2's also tested for a magnet, and the other methods have spin only where it found one. Free molecules and solids were relaxed in rev-vdW-DF2 too, in cells and meshes of their own, and each method has one cutoff for them and the slab. Atoms count as bonded within 1.22 times the sum of their covalent radii plus 0.1 Å, and hollows of different stacking aren't told apart. Wavenumbers are with the slab held still, so by the reduced mass the stretch of a bond to one of its atoms is too low, by up to about half where that atom is much the lighter.", "search": "The learned potential PET-MAD relaxed 112 starts, which were made by docking it at random sites. It then tried 64 changes to the lowest. Another learned potential relaxed 144 more starts. DFT relaxed 6 of the proposed structures.", "known_errors": ["Against 9 binding energies of H, O and small molecules on Ru, Rh and Ir, derived from measurements, the mean absolute error was 0.33 eV (29% of the mean size) in rev-vdW-DF2, 0.49 (43%) in r²SCAN+rVV10, 0.33 (29%) in optB88-vdW and 0.29 (25%) in RPBE. In rev-vdW-DF2, all of them were too strong. RPBE's error is mostly that of NH₃ and two alkanes, which it binds too weakly or not at all. In rev-vdW-DF2, 7 differences between them of over 0.2 eV (0.61 on average) were 25% off, and 100% had the right sign. So rev-vdW-DF2 missed our pass mark (0.2 eV and 25%, with differences under 50% off and 85% right in sign). Trends between faces are barely tested. No measured case had a halogen, a precursor or a large ligand, or was on Mo or a compound.", "In all 26 whole reactions that were checked against tabulated enthalpies (of metal halides, carbonyls and RuO₄), all four methods put the way from the gaseous precursor to the film too far uphill, by a mean 1.6 to 1.9 eV a molecule (47% to 57% of the mean size). Their spread doesn't show this error, and how it's shared among the steps is unknown.", "A random 75 early fragments were searched again, about three times as hard and from another seed. In rev-vdW-DF2 that found a state over 0.1 eV lower (3% of a mean formation energy) in 6 of them, by at most 0.8 eV. The larger ones among them had had about 50 to 65 starts on PET-MAD, where later ones have 112."], "first_starts_that_became_something_else_on_PET-MAD": {"MoN* + O*": 84}, "formation_energy_eV": {"reaction": "Mo(solid) + NH3(g) + H2O(g) → Mo(NO)* + 2.5 H2(g)", "rev-vdW-DF2": 1.5, "r²SCAN+rVV10": 1.71, "optB88-vdW": 1.34, "RPBE": 2.15, "range": "0.81 eV, 48% of their mean size (0.37 eV without RPBE)", "signs": "agree"}, "in_rev-vdW-DF2": {"bonded": "Mo to 4 Mo; N to 3 Mo; O to 1 Mo", "bonds_to_the_slab_Å": {"Mo1–Mo(s)": [2.35, 2.46, 2.66, 3.13], "N2–Mo(s)": [2.03, 2.09, 2.13], "O3–Mo(s)": [2.15]}, "own_bonds_Å": {"Mo1–O3": 2.15, "N2–O3": 1.43}, "bader_charge_e": -1.12, "bader_charges_e": {"Mo1": 0.26, "N2": -0.7, "O3": -0.68}, "work_function_eV": {"clean": 4.84, "with_it": 4.65}, "d_band_centre_of_the_bonded_atoms_when_clean_eV": -0.21, "largest_move_of_a_slab_atom_Å": 0.15, "wavenumbers_cm-1": "113 127 211 252 312 379 433 492 733", "poses_and_their_eV_above_it_on_the_structures_mesh": [["Mo to 4 Mo; N to 3 Mo; O to 1 Mo", 0.0], ["Mo to 4 Mo; N to 3 Mo; O to 1 Mo", 0.29], ["Mo to 4 Mo; N to 2 Mo; O to 2 Mo", 0.38], ["Mo to 4 Mo; N to 3 Mo", 0.54]], "structure_Å": "Mo1 0.00 0.00 1.84; N2 1.27 -2.76 1.33; O3 1.38 -1.61 2.17; Mo(s) -1.14 -0.99 0.04; Mo(s) -2.03 1.59 0.06; Mo(s) 1.73 -1.06 0.12; Mo(s) 0.75 1.52 0.06; Mo(s) -0.16 -3.54 0.11; Mo(s) 2.68 -3.66 0.08"}, "doubts": ["Some of these results are doubtful; see the notes after them."], "notes_on_the_results": {"doubts": ["It has a ligand that touches its Mo only by another atom than the usual N, which is 3.08 Å away.", "In DFT 1 of its 6 starts didn't stay whole, and the lowest of those became MoN* + O*, so this minimum may be a high and short-lived one, whose energy is no guide to how strongly the face binds it."]}, "run_times": ["a search for a fragment's poses with the learned potential PET-MAD (67 atoms): 372 s on 16 vCPUs (AMD EPYC).", "relaxations with a learned potential, and not DFT (67 atoms): 21 s on one shared H100.", "rev-vdW-DF2 relaxation of a slab, 7 runs (64 to 67 atoms): 29 to 201 s each on 16 vCPUs (AMD EPYC).", "rev-vdW-DF2 single point on a slab, with a search for lower electronic states, 3 runs (64 to 67 atoms): 19 to 404 s each on 16 vCPUs (AMD EPYC).", "r²SCAN+rVV10 single point on a slab, with a search for lower electronic states, 2 runs (64 to 67 atoms): 123 to 186 s each on 16 vCPUs (AMD EPYC).", "optB88-vdW single point on a slab, with a search for lower electronic states, 2 runs (64 to 67 atoms): 37 to 61 s each on 16 vCPUs (AMD EPYC).", "RPBE single point on a slab, with a search for lower electronic states, 2 runs (64 to 67 atoms): 32 to 37 s each on 16 vCPUs (AMD EPYC).", "rev-vdW-DF2 force constants of an adsorbate by finite differences in the DFT code (67 atoms): 293 s on 16 vCPUs (AMD EPYC)."]}